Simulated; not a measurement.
{"film": "amorphous Ga–Zn oxide (Ga:Zn = 2:1)", "defect": "one added H", "method": "Plane-wave PAW DFT in VASP 6.6.1, with the potentials In_d, Ga_d_GW, Zn, O and H, at 450 eV, in a periodic amorphous cell of about 72 metal atoms, made self-consistent at the one k-point (¼, ¼, ¼). Each run begins with a rough one in PBEsol, which in a charged cell gives a BRMIX warning, as it starts from neutral atoms. Every run is a single point at a structure that r²SCAN relaxed in our DFT code, in a cell that a learned potential had quenched. A defect's structure is a minimum from a search about one site. It needn't be the lowest there, nor its charge the stable one. The cell has one defect for about 100 O, and a uniform background cancels any charge. Its O are matched to the perfect film's by the least movement, which also names any vacant site, and a distance from the defect is from the nearest of that site and its H. The O K edge is the absorption of X-rays by one O's 1s electron, in the dipole approximation, as the mean of three polarisations. The cell is made self-consistent, without spin, with a whole 1s electron or half of one taken from that O and from the cell, in the meta-GGA r²SCAN or LAK. With that density held, the empty levels are found at four special k-points. A line's energy is its level, plus the cost in total energy of the whole hole in the same functional, plus one constant for each method, which puts crystalline ZnO's highest peak at 537.6 eV, the median of seven published spectra, which span 1.1 eV. Lines are Gaussians, 1 eV wide at half height, and there are no vibrations or excitations of a second electron. Everything is for 528 to 548 eV. The edge is where the cross-section first reaches 0.25 Mb, the mean energy is weighted by it, and a peak is a maximum that stands out by 3% of the highest. An initial-state shift is the depth of r²SCAN's 1s level with no hole, less the mean in the perfect cell. For that, the levels of the half of the atoms that lie furthest from the defect are aligned with the perfect cell's. The O is the hydroxyl's, or at a vacancy the one within 4 Å whose level the vacancy changes most, up or down. It's compared with the O at the same site of the perfect film. A film's spectrum would be the mean over all its O. The initial-state shifts aren't corrected for the charged defect's periodic images or background. In, Ga and Zn count as bonded to O within 2.65, 2.35 and 2.5 Å, and to H within 2.45, 2.2 and 2.25, and H to O within 1.3.", "film's_making": "The film is modelled by 8 cubic, periodic and stoichiometric cells of 168 atoms, with no surface and no hydrogen of their own. A learned potential cooled each from a melt, at 10 K/ps from 1,900 to 700 K, at no pressure. r²SCAN relaxed the cells to zero pressure, though a cube keeps a shear stress of about 1 GPa, and aged them: it put a vacancy (neutral, and +2) or a proton at each O, or a hydride beside each metal atom, relaxed, undid that and relaxed again, and kept any form that was over 0.04 eV lower with no O–O or metal–metal bond. A wider search can still find lower ones. A sputtered or ALD film isn't made so, and its structure may differ.", "known_errors": "At three sites in r²SCAN with a whole hole, a 3×3×3 mesh in place of the four k-points changed the cross-section by 1% on average, and moved the edge and peaks by at most 0.1 eV, though a faint peak can come or go. No larger cell was tried, and no second code has repeated a spectrum.", "lab_check": "Six measured peaks of crystalline β-Ga₂O₃, In₂O₃ and Mg(OH)₂ were compared with our nearest ones. On the scale that we had fixed beforehand, from the highest peaks of ZnO and MgO, r²SCAN's with a whole hole were 1.0 eV off on average, or 30% of the peaks' spacing, which misses our bar of 15%. That matched different peaks of MgO, so after seeing the spectra we set the scale here on ZnO alone. On it the miss is 0.5 eV (15%) with a whole hole in either functional, which is no fresh test. Half a hole does as well on the oxides, but gives no separate first peak in the hydroxide. The heights weren't checked, and we found no measured spectrum of a film like these or of a defect.", "series": "O K edges: added H atoms in amorphous Ga–Zn oxide (Ga:Zn = 2:1)", "cell": {"name": "cell 7, site 88", "atoms_with_no_defect": "Ga48 Zn24 O96", "side_Å": 12.9, "film's_density_g/cm³": 5.08}, "charge": "+1", "hydrogen_is": "a hydroxyl", "atoms_within_4_Å_of_the_defect_or_described_below,_by_their_numbers_in_this_cell,_xyz_in_Å": "H 168: 0.00 0.00 0.00; O 95: -0.47 -0.17 0.83; O 93: 1.65 0.28 -1.37; Ga 8: -2.23 0.29 1.12; Zn 65: 0.43 -1.16 2.33; O 103: -0.97 -2.12 -1.72; O 88: -1.03 0.61 -2.83; O 97: 2.10 -1.73 1.53; O 152: -3.07 -0.60 -0.30; Ga 12: 2.11 -1.37 -2.02; Zn 49: 0.89 1.27 -2.86; Ga 46: -2.27 -2.27 -0.53; O 79: -1.02 3.09 -0.65; Zn 71: 3.06 1.34 -0.61; Ga 31: -0.78 -1.15 -3.23; Zn 52: 0.71 3.47 -0.02; O 131: 1.67 -2.96 -1.19; O 123: -0.40 0.01 3.62; O 126: -1.83 -2.98 1.15; O 106: -2.77 2.00 1.37; O 81: 2.39 2.88 0.44; O 107: -2.80 -0.72 2.59; O 124: 0.94 -1.71 -3.47; Ga 7: 2.23 -3.28 0.49", "about_this_form": ["The film doesn't go back once this defect is undone, so its changes include a lasting rearrangement."], "O": "atom 95", "is": "a hydroxyl's O", "neighbours_(and_how_many_O_each_metal_has)": "Ga at 1.84 Å (4 O), Zn at 2.00 Å (4 O); H at 0.973 Å", "from_the_defect_Å": 0.97, "in_the_perfect_film": "Ga at 1.83 Å (4 O), Ga at 1.84 Å (4 O), Zn at 2.02 Å (4 O)", "moved_from_there_Å": 0.22, "initial-state_shift_in_r²SCAN_eV": 0.76, "of_which_the_change_from_the_perfect_film_eV": 0.41, "absorption_in_the_perfect_film": {"cross-section_in_Mb_at_every_0.5_eV_from_528_eV": {"r²SCAN, whole hole": "0.00 0.00 0.00 0.00 0.00 0.00 0.00 0.02 0.08 0.17 0.37 0.72 1.00 1.03 1.06 1.19 1.21 1.07 0.91 0.82 0.73 0.68 0.67 0.62 0.53 0.45 0.42 0.40 0.38 0.36 0.37 0.36 0.33 0.34 0.34 0.32 0.32 0.34 0.38 0.39 0.39", "r²SCAN, half a hole": "0.00 0.00 0.00 0.00 0.00 0.00 0.01 0.03 0.08 0.17 0.30 0.52 0.69 0.76 0.88 1.11 1.33 1.29 1.18 1.15 1.04 0.95 0.93 0.85 0.72 0.63 0.57 0.52 0.48 0.48 0.48 0.44 0.42 0.41 0.39 0.38 0.38 0.42 0.43 0.44 0.43", "LAK, whole hole": "0.00 0.00 0.00 0.00 0.00 0.00 0.00 0.03 0.08 0.18 0.41 0.76 1.00 1.04 1.10 1.20 1.16 1.00 0.85 0.76 0.68 0.64 0.64 0.60 0.51 0.42 0.39 0.38 0.36 0.35 0.35 0.35 0.32 0.33 0.33 0.31 0.32 0.34 0.37 0.38 0.38"}, "peaks_in_eV_(and_Mb)": {"r²SCAN, whole hole": "535.8 (1.23)", "r²SCAN, half a hole": "536.1 (1.35)", "LAK, whole hole": "535.6 (1.21)"}, "edge_eV": {"r²SCAN, whole hole": 532.75, "r²SCAN, half a hole": 532.84, "LAK, whole hole": 532.69}, "mean_energy_eV": {"r²SCAN, whole hole": 538.63, "r²SCAN, half a hole": 539.1, "LAK, whole hole": 538.56}}, "absorption_with_the_defect": {"cross-section_in_Mb_at_every_0.5_eV_from_528_eV": {"r²SCAN, whole hole": "0.00 0.00 0.00 0.00 0.00 0.00 0.00 0.00 0.00 0.01 0.05 0.14 0.27 0.49 0.70 0.84 0.96 1.13 1.36 1.54 1.46 1.21 0.92 0.74 0.66 0.60 0.58 0.53 0.46 0.43 0.41 0.41 0.42 0.40 0.41 0.42 0.38 0.32 0.31 0.30 0.31", "r²SCAN, half a hole": "0.00 0.00 0.00 0.00 0.00 0.00 0.00 0.00 0.00 0.01 0.05 0.10 0.20 0.36 0.49 0.53 0.54 0.63 0.80 0.99 1.10 1.35 1.59 1.42 1.14 1.02 0.90 0.74 0.67 0.60 0.56 0.56 0.53 0.53 0.56 0.53 0.45 0.40 0.37 0.36 0.36", "LAK, whole hole": "0.00 0.00 0.00 0.00 0.00 0.00 0.00 0.00 0.00 0.01 0.06 0.14 0.28 0.52 0.78 0.96 1.07 1.20 1.35 1.43 1.31 1.07 0.82 0.70 0.65 0.60 0.56 0.50 0.44 0.42 0.40 0.39 0.40 0.39 0.39 0.41 0.37 0.32 0.30 0.30 0.30"}, "peaks_in_eV_(and_Mb)": {"r²SCAN, whole hole": "537.6 (1.55)", "r²SCAN, half a hole": "539.0 (1.60)", "LAK, whole hole": "537.5 (1.43)"}, "edge_eV": {"r²SCAN, whole hole": 533.93, "r²SCAN, half a hole": 534.16, "LAK, whole hole": 533.91}, "mean_energy_eV": {"r²SCAN, whole hole": 539.44, "r²SCAN, half a hole": 540.32, "LAK, whole hole": 539.35}}, "change_from_the_perfect_film_eV": {"edge": {"r²SCAN, whole hole": 1.18, "r²SCAN, half a hole": 1.33, "LAK, whole hole": 1.22}, "mean energy": {"r²SCAN, whole hole": 0.81, "r²SCAN, half a hole": 1.21, "LAK, whole hole": 0.79}}, "run_times": ["r²SCAN ground state, with core levels and field gradients, in VASP, 2 runs (168 to 169 atoms): 531 to 568 s each on 16 vCPUs (AMD EPYC, Intel Xeon).", "r²SCAN single point with a core hole, and its absorption at that density, in VASP, 2 runs (168 to 169 atoms): 1,258 to 2,776 s each on 16 vCPUs (AMD EPYC).", "r²SCAN single point with half a core hole, and its absorption at that density, in VASP, 2 runs (168 to 169 atoms): 1,405 to 1,816 s each on 16 vCPUs (AMD EPYC, Intel Xeon).", "LAK single point with a core hole, and its absorption at that density, in VASP, 2 runs (168 to 169 atoms): 1,653 to 2,346 s each on 16 vCPUs (AMD EPYC, Intel Xeon).", "LAK ground state, with core levels and field gradients, in VASP, 2 runs (168 to 169 atoms): 659 to 850 s each on 16 vCPUs (AMD EPYC, Intel Xeon)."]}